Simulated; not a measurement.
{"material": "amorphous Hf₉₁La₉ oxide", "nominal_atomic_percent": {"Hf": 30.8, "La": 3.05, "O": 66.16}, "how_its_cells_were_made": "The learned potential PET-MAD-S 1.6 cooled 6 melts of about 100 atoms (starting temperature 4200 to 4500 K) at 93 to 99 K/ps, with its pressure corrected to DFT's, to 45% of their starting temperature, and then to 300 K in a few ps. VASP, in r²SCAN+rVV10 without spin, then relaxed each glass's atoms and volume at 0 K. Springs kept the hot anions from pairing. So fast a quench leaves more disorder than a real glass has, and the composition may really crystallise or unmix.", "cell": "Number 4 of 6. One cell's values scatter about the glass's.", "atoms_in_the_cell": {"Hf": 31, "La": 2, "O": 65}, "structure": {"method": "A learned potential's quench, last relaxed in r²SCAN+rVV10 by our DFT code.", "cubic_cell_side_angstrom": 10.629, "positions_angstrom": {"Hf": [[4.89, 6.42, 3.98], [10.1, 8.36, 1.32], [9.97, 2.64, 0.76], [4.61, 5.28, 8.76], [4.12, 2.53, 4.24], [9.87, 4.61, 6.49], [8.32, 7.3, 4.28], [1.13, 7.04, 8.91], [8.01, 4.2, 3.46], [1.06, 0.04, 3.2], [6.9, 10.01, 10.16], [7.07, 1.34, 5.12], [8.84, 7.39, 8.15], [2.63, 5.03, 6.46], [0.71, 3.29, 3.33], [7.13, 7.02, 1.08], [2.77, 8.73, 1.77], [5.56, 9.5, 3.99], [1.15, 6.96, 4.21], [4.24, 1.1, 1.08], [6.34, 4.44, 6.15], [6.16, 8.79, 7.1], [4.12, 8.36, 9.55], [8.96, 1.54, 8.52], [8.25, 0.34, 2.19], [7.75, 4.69, 9.21], [2.16, 5.48, 1.28], [1.91, 3.48, 9.5], [9.76, 9.73, 6.2], [5.15, 4.17, 1.2], [1.33, 1.83, 6.22]], "La": [[1.45, 10.58, 9.42], [4.82, 1.67, 8.18]], "O": [[3.95, 2.8, 2.24], [10.56, 3.14, 5.17], [0.21, 2.23, 9.62], [2.63, 0.99, 7.41], [10.45, 8.1, 10.0], [4.05, 5.69, 2.2], [1.53, 5.07, 3.26], [6.01, 5.41, 10.32], [3.02, 0.11, 2.44], [10.23, 5.89, 8.13], [3.05, 6.44, 4.86], [8.86, 3.37, 7.88], [8.38, 0.69, 6.5], [1.98, 1.79, 4.01], [1.02, 3.63, 7.46], [9.31, 5.52, 4.59], [5.84, 10.42, 6.02], [1.04, 9.75, 1.16], [3.66, 9.89, 0.19], [8.02, 8.26, 6.24], [2.91, 7.28, 0.21], [7.5, 10.17, 3.98], [6.84, 5.08, 2.05], [6.63, 7.78, 3.05], [1.1, 5.34, 10.14], [2.39, 8.68, 8.58], [5.25, 9.88, 8.7], [7.73, 9.02, 8.59], [5.54, 2.46, 5.98], [9.62, 3.96, 2.38], [7.89, 3.35, 5.36], [10.47, 8.42, 7.51], [8.22, 6.54, 9.96], [10.13, 8.11, 4.8], [3.54, 4.58, 10.54], [4.66, 5.38, 6.56], [3.47, 3.66, 8.17], [7.71, 2.09, 3.16], [1.13, 7.18, 2.01], [2.83, 3.24, 5.62], [5.21, 4.22, 4.16], [10.54, 0.56, 7.65], [1.8, 8.84, 3.71], [5.27, 7.26, 8.26], [0.86, 5.85, 5.93], [8.16, 8.99, 0.84], [1.28, 3.47, 1.17], [5.21, 0.9, 3.87], [4.27, 8.27, 2.99], [2.92, 1.74, 10.18], [5.36, 8.02, 5.37], [10.39, 1.54, 2.44], [6.13, 3.96, 8.2], [7.91, 5.68, 7.25], [2.77, 6.09, 8.19], [5.4, 2.51, 0.12], [6.87, 5.86, 4.71], [8.41, 3.48, 10.54], [5.83, 8.23, 0.16], [0.44, 0.19, 5.17], [7.1, 1.05, 8.95], [8.93, 6.95, 2.28], [9.76, 9.76, 2.77], [6.22, 0.19, 1.34], [8.92, 0.83, 0.23]]}}, "density": {"method": "The volume that VASP's r²SCAN+rVV10 gave after the learned potential's quench.", "known_error": "It was 4% from the measured density (root mean square) in 45 oxide glasses and dense films.", "g_per_cm3": 9.47}, "thermal_conductivity": {"method": "Calculated by the harmonic theory of Allen and Feldman, in r²SCAN+rVV10 without spin, by our plane-wave PAW DFT code. That relaxed the cell's atoms again at its volume, to 0.003 eV/Å, and found its force constants by perturbation theory, at 500 eV and Γ. They were interpolated to 4×4×4 wavevectors, with the long-ranged forces of the Born charges. A mode's diffusivity sums its couplings to the others by the heat flux, and we gave that sum's delta function a Gaussian's standard deviation of 1.1 meV, which is four spacings of the lower half of the modes. The modes have Bose–Einstein statistics, and the structure is frozen at every temperature. Anharmonicity, the long free paths of sound waves, any electrons' heat and a film's interfaces are left out.", "known_error": "It usually reads low, and it failed its check on films. For about 55 bulk oxide glasses at room temperature, it gave a median 0.8 of the measured value, and 0.65 to 1.1 for eight in ten. About a quarter of those were measured as diffusivities, which we multiplied by our own heat capacities. For 19 oxide and nitride films the median was 0.8 too, but that range was 0.5 to 1.6, and it predicted the changes between one laboratory's films no better than assuming none. In–Zn and In–Ga–Zn oxides read 0.45 to 0.75, and no oxide of Hf or Zr could be checked. Other temperatures are nearly unchecked, and the cold values can be much lower still, as Si₃N₄'s was at 100 K.", "at_300_k_w_per_m_k": 0.897, "along_x_y_and_z_at_300_k_w_per_m_k": [0.859, 0.937, 0.895], "by_temperature_w_per_m_k": {"100 K": 0.427, "150 K": 0.599, "200 K": 0.731, "250 K": 0.828, "300 K": 0.897, "400 K": 0.983, "500 K": 1.03, "600 K": 1.06}}, "dielectric_response": {"method": "Perturbation theory in r²SCAN+rVV10 by our DFT code, on a shifted 2×2×2 mesh, with the ions' part from the harmonic modes at Γ. One soft mode can dominate that part in a cell.", "known_error": "These weren't themselves checked against measurements. In 356 oxide cells both constants were a median 2% above those of a method in VASP, whose static constant erred by about 25% against measured oxides. That one was 1.6 to 1.8 times too high for five of nine films with much La or Zr, and only 0.4 to 0.6 of the four highest measured constants, those of Nb₂O₅, SrTa₂O₆, LaLuO₃ and a bismuth borate.", "electronic_dielectric_constant": 4.49, "static_dielectric_constant": 23.8, "mean_born_charges_e": {"Hf": 5.02, "La": 4.35, "O": -2.53}}, "run_times": ["r²SCAN+rVV10 relaxation, perturbation theory with a field and Allen–Feldman sums in our DFT code (98 atoms): 788 s on 16 vCPUs (AMD EPYC)."]}